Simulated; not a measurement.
{"formula": "Rb3Dy2HoS6", "space_group": "C2/m", "property": "refractive index and optical absorption", "method": {"name": "r²SCAN+rVV10 by independent particles, moved to HSE06's gap, without excitons, local fields, phonons or spin–orbit coupling", "program": "our DFT code", "known_error": "We have no test with 4f electrons held in the core, and in our tests on 54 other crystals with direct gaps over 1.2 eV, it missed the refractive index measured below the gap by 3% on average."}, "notes": ["The 4f electrons of Dy and Ho are held in the core, so every transition from or to them is missing, and the real crystal can absorb light below these onsets.", "The onsets share the error of HSE06's gap. In our tests on six semiconductors with 4f electrons in the core, HSE06's gap was narrower than the measured one, mostly an edge of absorption, by 0.35 eV on average and by up to 0.6.", "Coordinates of k are in the reciprocal axes of the conventional cell.", "The remaining notes are on the crystal's structure and ground state.", "Dy and Ho are calculated as trivalent, with their 4f electrons held in the core, so those moments and levels are left out. Their PAW files are pslibrary's, regenerated with an added f projector that was set by agreement with VASP.", "The gap in r²SCAN+rVV10 is usually too narrow, but the 4f levels that are left out, above all Pr's and Tb's, can really lie inside a wide gap, and make the real one narrower still."], "structure": {"cell": {"a": 6.979, "b": 12.087, "c": 7.956, "beta": 107.01}, "sites": [["Rb", "2a", 0, 0, 0], ["Rb", "4g", 0, 0.3331, 0], ["Dy", "4h", 0, 0.1666, 0.5], ["Ho", "2d", 0, 0.5, 0.5], ["S", "4i", 0.2324, 0, 0.6935], ["S", "8j", 0.2306, 0.3339, 0.6934]], "relaxed_in": "r²SCAN+rVV10", "starting_structure": "a calculated one from the Alexandria database"}, "values": {"refractive_index_at_long_wavelengths": 2.15, "electronic_permittivity": 4.63, "refractive_index_at_589_nm": 2.25, "refractive_index_at_589_nm_by_polarisation": {"perpendicular to the ab plane": 2.18, "along b": 2.28, "along a": 2.28}, "birefringence_at_long_wavelengths": 0.085, "birefringence_at_589_nm": 0.107, "abbe_number": 16, "onset_of_direct_absorption_at_1_per_μm_eV": 3.88, "onset_above_band_gap_eV": 0.68, "onset_of_direct_absorption_at_10_per_μm_eV": 3.95, "direct_absorption_at_589_nm_per_μm": 0, "efficiency_of_an_ideal_solar_cell_0.5_μm_thick_by_direct_absorption_percent": 0.1}, "ground_state": {"method": "r²SCAN+rVV10", "program": "our DFT code", "energy_above_hull_meV_per_atom": 0, "magnetic_order_without_4f_moments": "none"}, "notes_on_the_results": {"notes": ["Every transition is moved up by 0.63 eV, which makes the least direct gap 3.62 eV, as in HSE06. The band gap in HSE06 is 3.19 eV, and without phonons nothing is absorbed between the two.", "The transition across r²SCAN+rVV10's least direct gap, at a point near k = (0.5, 0.39, −0.5), is forbidden or nearly so: its Kane energy 2|p|²/m is under 0.01 eV. The first transition at that point whose mean Kane energy is 1 eV or more lies 0.32 eV higher.", "Up to 11 eV, the mean ε₂, smoothed by 0.1 eV, has peaks of 6.8 at 4.7 eV, 7.3 at 7.1 eV, 7.0 at 8.0 eV and 3.5 at 10.1 eV.", "Sunlight (AM1.5G) offers 1.1 mA/cm² above the band gap of 3.19 eV, of which a film 500 nm thick on a mirror, with no reflection at its front, absorbs 0.0 by direct transitions. With only the radiative loss of a perfect absorber with that gap, a film's efficiency would be 0.1%. With so indirect a gap a real film also absorbs with a phonon's help, as silicon does, and could be far more efficient."]}, "run_times": {"this_property": ["Our DFT code, HSE06 single point with band energies (12 atoms, 30 k-points, bands at 5 k-points): 3.5 min on 16 vCPUs (Intel Xeon).", "Our DFT code, r²SCAN+rVV10 single point with independent-particle optics (12 atoms, 63 k-points, 121 bands, k·p interpolation between the k-points): 1.9 min on 4 vCPUs (Intel Xeon).", "Our DFT code, r²SCAN+rVV10 single point with independent-particle optics (12 atoms, 63 k-points, 1 k-point for the optics, 41 empty bands): 53 s on 4 vCPUs (Intel Xeon).", "Together these used 67 vCPU-minutes."]}}